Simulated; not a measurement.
{"formula": "Ba2YCu3O7", "space_group": "Pmmm", "property": "relaxed structure and ground state", "method": {"name": "r²SCAN+D4", "program": "dft", "in_general": "The crystal is relaxed with density functional theory in a plane-wave PAW code, using r²SCAN+D4, with spin. That is r²SCAN, a meta-GGA functional, with the D4 correction for dispersion forces. DFT starts from a learned potential's guess (PET-MAD or PET-OMat) where that lies near the starting structure, and from the starting structure too where the guess goes far. A few collinear magnetic orders are tried wherever a moment survives, and the relaxation keeps the starting symmetry unless such an order lowers it. All this is at 0 K, for perfectly ordered crystals, without zero-point energy, spin–orbit coupling or a Hubbard U. D4 adds an attraction between pairs of atoms, whose strength goes by their elements, their numbers of neighbours and their estimated charges, and a term for triples. For many elements the pairs' strength can change abruptly with the number of neighbours, which put steps of up to 40 meV per atom in the energies of their measured crystals as we scaled the cells. Such steps turned up with Be, Na, Mg, K, Ca, Cr, Mn, Fe, Co, Ni, Rb, Sr, Tc, Ru, Pd, In, Sn, Cs, Ba, Eu, Re, Os, Tl and Pb, though seldom with some of them. Smaller ones, of up to about 7 meV per atom, also turned up with some of the other elements, most often Mo and W.", "caveats": ["The ground state's runs didn't search the filling of the open d or f shell, so a state of lower energy, perhaps with a gap, may have been missed."]}, "notes": ["The dispersion term of r²SCAN+D4 can change abruptly with an atom's number of neighbours. As we scaled measured crystals' cells, this put steps of up to 10 meV per atom in the energies of some with Ba. We didn't check this crystal or its elements' references for such a step. One could make its cell and energy wrong."], "values": {"volume_Å3_per_atom": 13.12, "density_g_per_cm3": 6.49, "formation_energy_eV_per_atom": -2.089, "band_gap_eV": 0.0, "magnetic_order": "antiferromagnetic", "net_spin_moment_μB_per_formula_unit": 0.0, "largest_atomic_spin_moment_μB": 0.4}, "structure": {"cell": {"a": 3.81, "b": 3.862, "c": 11.59}, "sites": [["Ba", "2q", 0, 0, 0.318], ["Y", "1a", 0, 0, 0], ["Cu", "1h", 0.5, 0.5, 0.5], ["Cu", "2t", 0.5, 0.5, 0.1457], ["O", "1d", 0.5, 0, 0.5], ["O", "2r", 0, 0.5, 0.1223], ["O", "2s", 0.5, 0, 0.1226], ["O", "2t", 0.5, 0.5, 0.3406]], "relaxed_in": "r²SCAN+D4", "starting_structure": "a measured one from the Crystallography Open Database", "before_relaxation": {"space_group": "Pmmm", "cell": {"a": 3.814, "b": 3.881, "c": 11.639}, "sites": [["Ba", "2q", 0, 0, 0.3173], ["Y", "1a", 0, 0, 0], ["Cu", "1h", 0.5, 0.5, 0.5], ["Cu", "2t", 0.5, 0.5, 0.1455], ["O", "1d", 0.5, 0, 0.5], ["O", "2r", 0, 0.5, 0.1225], ["O", "2s", 0.5, 0, 0.123], ["O", "2t", 0.5, 0.5, 0.3412]]}}, "measured": ["Measured at an unlisted temperature: a = 3.814 Å, b = 3.881 Å and c = 11.639 Å (Capponi et al., Europhysics Letters (EPL), 1987; COD 1001455). The relaxed volume is 1.0% smaller. In the measured cell, the relaxed fractional coordinates put every atom within 0.01 Å of its measured place."], "notes_on_the_results": {"notes": ["Relaxed Ba₂YCu₃O₇: space group Pmmm, 13 atoms in the primitive cell, 13.12 Å³ per atom, 6.49 g/cm³", "Neighbours: Ba has 10 O at 2.73 to 2.98 Å. Y has 8 O (4 at 2.38 and 4 at 2.40 Å) [YO₈ cube]. Cu1 has 4 O (2 at 1.85 and 2 at 1.93 Å) [CuO₄ square]. Cu2 has 5 O (2 at 1.92, 2 at 1.95 and 1 at 2.26 Å) [CuO₅ square pyramid]. O1 has 2 Cu at 1.93 Å (180° apart) and 4 Ba at 2.84 Å. O2 and O3 have 2 Cu at 1.92 to 1.95 Å (164° apart), 2 Y at 2.38 to 2.40 Å and 2 Ba at 2.96 to 2.98 Å. O4 has 2 Cu at 1.85 and 2.26 Å (180° apart) and 4 Ba at 2.73 Å. The shortest Y–Cu distance is 3.20 Å, Ba–Cu 3.37 Å, Cu–Cu 3.38 Å, Ba–Y 3.69 Å, Ba–Ba 3.81 Å and Y–Y 3.81 Å.", "Formation energy: −2.089 eV per atom, from bcc Ba (space group Im-3m), hcp Y (space group P6_3/mmc, ferromagnetic in r²SCAN+D4, unlike the real metal; the moments lower it by about 40 meV per atom), fcc Cu (space group Fm-3m) and O₂ molecules.", "Magnetism: antiferromagnetic, with no net moment. Spins are opposed in all of the Cu2–Cu2 pairs at 3.38 Å and in all at 3.81 Å. The pairs that O bridges at over 140° are Cu–O–Cu at 3.81 Å (164°) and 3.86 Å (164°), all opposed. The moments within atomic spheres, whose radii are about 0.4 of each atom's shortest bond and so grow with it, are Cu2 ±0.40 μB.", "This is the lowest state found from 12 collinear starts. On the structure relaxed from parallel spins, rougher runs with fewer k-points give the states these energies in meV per magnetic atom, by the share of Cu2–Cu2 pairs that are opposed: this order (all at 3.38 Å, all at 3.80 Å, all at 3.87 Å and none at 8.21 Å), −30; none at 3.38 Å, all at 3.80 Å, all at 3.87 Å and all at 8.21 Å, −24; none at 3.38 Å, all at 3.80 Å, all at 3.87 Å and none at 8.21 Å, −24; parallel (0.1 μB on Cu), 0. With each relaxed and with the full k-points, this state lies 25 meV per magnetic atom below the state without moments. The list leaves out the state without moments, which lies at +4.0. The atoms that count as magnetic here are 2/3 of the Cu.", "Band gap (r²SCAN+D4): none, so it is a metal. The density of states at the Fermi level, averaged over about 0.1 eV, is 0.19 per eV per atom."]}, "run_times": {"this_calculation": ["r²SCAN+D4 single point, 9 runs (13 atoms): from 7 s (120 k-points, light settings) to 47 s (120 k-points, spin-polarised, light settings) on 4 vCPUs, summing to 3.2 min.", "r²SCAN+D4 single point, 12 runs (spin-polarised): from 11 s (26 atoms, 64 k-points, light settings) to 97 s (13 atoms, 486 k-points) on 16 vCPUs, summing to 6.3 min.", "r²SCAN+D4 relaxation, 4 runs (5 steps): from 16 s (13 atoms, 240 k-points, spin-polarised) to 69 s (13 atoms, 486 k-points) on 16 vCPUs, summing to 2.6 min.", "r²SCAN+D4 single point with band energies (26 atoms, 243 k-points, bands at 110 k-points, spin-polarised): 3.2 min on 16 vCPUs (AMD EPYC).", "Together these used 3.5 vCPU-hours."]}}